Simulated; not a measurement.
{"material": "Rh₂P on ZnO(10-10)", "family": "contacts to zinc oxide and gallium oxide", "design": {"semiconductor": "ZnO", "face": "(10-10)", "contact": "Rh2P"}, "name": "Rh₂P on ZnO(10-10)", "semiconductor": "ZnO", "semiconductor_face": "(10-10)", "contact": "Rh2P", "contact_structure": "relaxed from COD 1539071", "contact_space_group": "Fm-3m", "spin": "none, so any magnetic order is left out", "terminating_element": null, "segregated_element": null, "method": "Periodic cells of alternating semiconductor and contact, each with two interfaces and its own orientation of the contact, which takes the strain. The learned potential PET-MAD chose each cell's endings and arrangement. Our DFT code then relaxed all but the semiconductor's middle in r²SCAN (PAW, 480 eV). A barrier joins r²SCAN's Fermi level to the bulk's HSE06 band edges through the electrostatic potential in that middle, with spin–orbit coupling in the valence edge. It and the interface energy are means of the cell's two interfaces. The interface energy is against the bulk semiconductor and the strained contact, whose strain energy is the learned potential's, at the chemical potentials given, which are in the middle of any range that is left free, and against the pure element for any added atoms. That with no reservoir has each cell at the potentials that favour it least, of those that the two crystals allow. A relaxation has settled once its forces are under 0.12 eV/Å and the next step promises under 0.03 eV, or once they are under 0.35 eV/Å and two steps have gained under 0.03 eV.", "check_against_measurements": {"summary": "This method failed its comparison with measurements on such contacts. Against published electron barriers of 28 contacts on ZnO and β-Ga₂O₃, it was 0.57 eV off (root mean square), and 0.28 eV too low on average. The difference between two contacts was 0.75 eV off, which is worse than the 0.25 eV of predicting none, as it makes barriers vary with the metal far more than measured ones do. Compounds and interface energies are unchecked. That comparison came before the search was made to favour stoichiometric faces, and a rerun of most of its cases was still worse than predicting none. The calculated gaps of ZnO and β-Ga₂O₃ are only 2.50 and 4.19 eV, against a measured 3.35 (as quoted in Allen's thesis, University of Canterbury, 2008) and 4.88 (as quoted by Mock et al., Physical Review B 96, 245205, 2017), so hole barriers are probably too low. So these values are this method's, and aren't known to be a real contact's.", "properties": {}}, "notes": ["with one cell, the barrier is that of the arrangement found, and another search could give a different one", "every interface is clean and at 0 K; the search lets the outer 3 to 4 Å of each crystal mix, which for a reactive metal can take up most or all of the contact, as that may be only 11 Å thick", "the search is short and can miss the lowest arrangement, and the barriers have no image lowering or band bending", "the k-mesh is shifted to leave out the zone's centre, so states at a band's very edge aren't sampled; a negative barrier means that the Fermi level lies in the band, and its size is rough", "VASP supplied the band edges' small steps from the k-mesh to the true extrema, and the spin–orbit shift", "in choosing the cells, any more or less O than a stoichiometric face has was priced at whichever end of the semiconductor's range of chemical potentials favours it least"], "caution": "Some of these results are doubtful; see the notes after them.", "electron_barrier_eV": 0.01, "hole_barrier_eV": 2.49, "hse06_band_gap_eV": 2.5, "interface_energy_J_per_m2": 1.47, "interface_energy_with_no_reservoir_J_per_m2": 1.92, "values_are": "means over the cells", "cells_without_a_result": 0, "barrier_standard_error_eV": 0.27, "barrier_standard_error_is": "from the 0.27 eV by which such a contact's cells usually scatter", "chemical_potentials_against_the_elements_eV": {"Zn": -1.64, "O": -1.64, "Rh": -0.63, "P": -1.27}, "cells": [{"contact_face": "(311)", "contact_strains_percent": [-4.0, -6.6], "area_angstrom2": 67.7, "formula": "O60P23Rh40Zn60", "electron_barrier_eV": 0.01, "hole_barrier_eV": 2.49, "interface_energy_J_per_m2": 1.47, "rough_electron_barriers_at_the_semiconductors_upper_and_lower_faces_from_the_field_in_its_middle_eV": [0.14, -0.13], "k_mesh": [4, 4, 1], "largest_force_eV_per_angstrom": 0.045, "relaxation_settled": true, "thickest_mixed_layer_angstrom": 0.0, "contact_atoms": 63, "contact_atoms_over_3.6_angstrom_from_the_semiconductors": 38, "structure_from_the_learned_potential": {"lattice_angstrom": [[-6.478, 0.0, 0.0], [-3.239, -10.451, 0.0], [1.756, -3.506, 34.579]], "species": ["Rh", "Rh", "Rh", "Rh", "Rh", "Rh", "P", "P", "P", "Rh", "Rh", "Rh", "Rh", "Rh", "Rh", "P", "P", "P", "Zn", "O", "O", "Zn", "Zn", "Zn", "O", "O", "Zn", "O", "O", "Zn", "O", "Zn", "Zn", "O", "O", "O", "O", "Zn", "Zn", "Zn", "Zn", "O", "Zn", "O", "Zn", "O", "Zn", "O", "Zn", "O", "Zn", "O", "Zn", "O", "Zn", "O", "Zn", "O", "Zn", "O", "Zn", "O", "Zn", "O", "Zn", "O", "Zn", "O", "Zn", "O", "Zn", "O", "Zn", "O", "Zn", "O", "Zn", "O", "Zn", "O", "Zn", "O", "Zn", "O", "Zn", "O", "Zn", "O", "Zn", "O", "Zn", "O", "Zn", "O", "Zn", "O", "Zn", "O", "Zn", "O", "Zn", "O", "Zn", "O", "Zn", "O", "Zn", "Zn", "Zn", "Zn", "O", "O", "O", "O", "Zn", "O", "O", "Zn", "O", "O", "Zn", "Zn", "Zn", "Zn", "O", "Zn", "Zn", "O", "O", "O", "Zn", "O", "O", "O", "O", "Zn", "Zn", "Zn", "P", "P", "Rh", "Rh", "Rh", "Rh", "P", "P", "P", "Rh", "Rh", "Rh", "Rh", "Rh", "Rh", "P", "P", "P", "Rh", "Rh", "Rh", "Rh", "Rh", "Rh", "P", "P", "P", "Rh", "Rh", "Rh", "Rh", "Rh", "Rh", "P", "P", "P", "Rh", "Rh", "Rh", "Rh", "Rh", "Rh", "P", "P", "P"], "cartesian_positions_angstrom": [[-2.115, -2.798, -14.003], [-7.438, -6.31, -13.838], [-6.307, -9.805, -13.825], [-6.355, -3.939, -12.95], [-5.208, -7.503, -12.825], [-0.832, -0.734, -12.729], [-2.008, -4.69, -12.618], [-3.203, -1.281, -12.574], [-7.353, -8.191, -12.481], [-3.014, -8.818, -12.023], [-4.182, -5.113, -11.956], [-2.173, -2.84, -11.345], [-8.349, -6.538, -11.207], [-5.06, -2.261, -11.236], [-7.104, -10.079, -11.167], [-4.094, -7.117, -10.825], [-6.043, -0.273, -10.779], [-4.988, -4.227, -10.074], [-7.041, -2.543, -9.409], [-6.307, -4.731, -9.365], [-3.309, -10.212, -9.352], [-5.925, -7.621, -9.339], [-8.849, -8.217, -9.22], [-3.18, -2.274, -9.218], [-7.055, -9.192, -9.156], [-3.887, -4.246, -8.954], [-6.559, -10.258, -7.553], [-3.087, -7.306, -7.565], [-6.546, -2.115, -7.532], [-3.292, -5.353, -7.42], [-6.33, -7.13, -7.456], [-6.465, -5.174, -7.391], [-6.503, -0.151, -7.369], [-3.309, -1.794, -7.393], [-1.674, -4.598, -6.59], [-4.882, -9.825, -6.593], [-8.177, -9.806, -6.508], [-4.889, -2.641, -6.545], [-4.719, -7.856, -6.545], [-1.711, -2.612, -6.523], [-7.953, -7.828, -6.515], [-4.854, -4.609, -6.449], [-1.622, -5.203, -4.664], [-8.086, -7.183, -4.682], [-4.861, -5.248, -4.606], [-4.842, -7.228, -4.693], [-8.096, -10.46, -4.644], [-4.866, -1.984, -4.69], [-4.865, -10.432, -4.674], [-1.62, -1.97, -4.686], [-3.239, -7.831, -3.74], [-3.239, -9.811, -3.74], [-6.478, -7.831, -3.74], [-6.478, -9.811, -3.74], [-6.478, -2.605, -3.74], [-6.478, -4.585, -3.74], [-3.239, -2.605, -3.74], [-3.239, -4.585, -3.74], [-6.478, -5.218, -1.87], [-6.478, -7.198, -1.87], [-3.239, -5.218, -1.87], [-3.239, -7.198, -1.87], [-6.478, -10.444, -1.87], [-3.239, -1.973, -1.87], [-3.239, -10.444, -1.87], [-6.478, -1.973, -1.87], [-8.097, -7.831, -0.935], [-8.097, -9.811, -0.935], [-4.858, -7.831, -0.935], [-4.858, -9.811, -0.935], [-4.858, -2.605, -0.935], [-4.858, -4.585, -0.935], [-1.619, -2.605, -0.935], [-1.619, -4.585, -0.935], [-4.858, -5.218, 0.935], [-4.858, -7.198, 0.935], [-1.619, -5.218, 0.935], [-8.097, -7.198, 0.935], [-4.858, -10.444, 0.935], [-1.619, -1.973, 0.935], [-8.097, -10.444, 0.935], [-4.858, -1.973, 0.935], [-6.478, -7.831, 1.87], [-6.478, -9.811, 1.87], [-3.239, -7.831, 1.87], [-3.239, -9.811, 1.87], [-3.239, -2.605, 1.87], [-3.239, -4.585, 1.87], [-6.478, -2.605, 1.87], [-6.478, -4.585, 1.87], [-3.239, -5.218, 3.74], [-3.239, -7.198, 3.74], [-6.478, -5.218, 3.74], [-6.478, -7.198, 3.74], [-3.239, -10.444, 3.74], [-6.478, -1.973, 3.74], [-6.478, -10.444, 3.74], [-3.239, -1.973, 3.74], [-4.862, -7.81, 4.708], [-4.863, -9.789, 4.646], [-8.092, -7.822, 4.699], [-8.095, -9.804, 4.664], [-1.622, -2.616, 4.629], [-1.615, -4.593, 4.67], [-4.855, -2.61, 4.648], [-4.859, -4.591, 4.667], [-4.838, -5.282, 6.496], [-8.065, -5.268, 6.505], [-1.671, 0.036, 6.482], [-4.856, 0.015, 6.512], [-1.633, -1.95, 6.484], [-4.855, -1.97, 6.523], [-8.068, -7.235, 6.614], [-4.877, -7.25, 6.635], [-6.5, -2.675, 7.327], [-3.222, -4.595, 7.395], [-3.261, -9.799, 7.386], [-3.224, -2.619, 7.405], [-6.439, -4.645, 7.454], [-6.502, -9.801, 7.495], [-3.22, -7.828, 7.573], [-6.491, -7.814, 7.694], [-0.252, -0.092, 9.121], [-3.121, -5.278, 9.194], [-6.614, -2.061, 9.181], [-6.442, -5.292, 9.295], [-3.175, -0.032, 9.305], [-3.181, -2.018, 9.293], [-3.2, -7.209, 9.448], [-6.479, -7.228, 9.64], [-4.921, -2.293, 10.047], [-4.723, -4.39, 10.125], [-8.212, -10.236, 10.183], [-1.564, -4.75, 10.207], [-4.891, -9.828, 10.236], [-1.649, -2.828, 10.324], [-4.768, -7.838, 10.591], [-8.201, -7.043, 10.885], [-5.432, -0.087, 11.686], [-4.598, -4.242, 11.748], [-1.099, -0.791, 11.891], [-5.328, -2.271, 12.628], [-4.234, -6.199, 12.627], [-3.216, -8.867, 12.793], [-1.007, -2.74, 13.116], [-5.184, -9.741, 13.379], [-6.258, -6.218, 13.366], [-3.126, -3.609, 13.433], [-7.418, -10.337, 13.53], [-8.376, -6.824, 13.62], [-7.265, -4.541, 14.505], [-2.011, -1.252, 14.544], [-6.192, -8.142, 14.611], [-2.872, -5.253, 15.042], [-4.149, -1.846, 14.774], [-8.369, -8.743, 14.946], [-6.23, -2.323, 15.409], [-4.013, -9.45, 15.459], [-5.048, -5.856, 15.383], [-2.821, -7.154, 16.311], [-3.909, -3.565, 16.271], [-4.909, -0.158, 16.296], [-4.967, -7.748, 16.741], [-6.058, -4.219, 16.672], [-0.557, -0.754, 16.898], [-1.734, -4.875, 17.173], [-2.73, -1.382, 17.21], [-7.102, -8.349, 17.235], [-4.812, -9.573, 18.146], [-5.89, -6.06, 18.024], [-6.976, -2.666, 18.106], [-6.963, -10.23, 18.531], [-8.029, -6.698, 18.551], [-2.637, -3.242, 18.54], [-3.682, -7.329, 18.931], [-4.792, -3.803, 18.976], [-5.849, -0.431, 19.026], [-3.529, -1.615, 19.906], [-7.926, -8.606, 19.908], [-2.586, -5.067, 19.952], [-5.63, -2.259, 20.49], [-3.58, -9.154, 20.346], [-4.728, -5.707, 20.186]]}, "structure_relaxed_in_r2scan": {"lattice_angstrom": [[-6.478, 0.0, 0.0], [-3.239, -10.451, 0.0], [1.801, -3.447, 34.607]], "species": ["Rh", "Rh", "Rh", "Rh", "Rh", "Rh", "P", "P", "P", "Rh", "Rh", "Rh", "Rh", "Rh", "Rh", "P", "P", "P", "Zn", "O", "O", "Zn", "Zn", "Zn", "O", "O", "Zn", "O", "O", "Zn", "O", "Zn", "Zn", "O", "O", "O", "O", "Zn", "Zn", "Zn", "Zn", "O", "Zn", "O", "Zn", "O", "Zn", "O", "Zn", "O", "Zn", "O", "Zn", "O", "Zn", "O", "Zn", "O", "Zn", "O", "Zn", "O", "Zn", "O", "Zn", "O", "Zn", "O", "Zn", "O", "Zn", "O", "Zn", "O", "Zn", "O", "Zn", "O", "Zn", "O", "Zn", "O", "Zn", "O", "Zn", "O", "Zn", "O", "Zn", "O", "Zn", "O", "Zn", "O", "Zn", "O", "Zn", "O", "Zn", "O", "Zn", "O", "Zn", "O", "Zn", "O", "Zn", "Zn", "Zn", "Zn", "O", "O", "O", "O", "Zn", "O", "O", "Zn", "O", "O", "Zn", "Zn", "Zn", "Zn", "O", "Zn", "Zn", "O", "O", "O", "Zn", "O", "O", "O", "O", "Zn", "Zn", "Zn", "P", "P", "Rh", "Rh", "Rh", "Rh", "P", "P", "P", "Rh", "Rh", "Rh", "Rh", "Rh", "Rh", "P", "P", "P", "Rh", "Rh", "Rh", "Rh", "Rh", "Rh", "P", "P", "P", "Rh", "Rh", "Rh", "Rh", "Rh", "Rh", "P", "P", "P", "Rh", "Rh", "Rh", "Rh", "Rh", "Rh", "P", "P", "P"], "cartesian_positions_angstrom": [[-2.093, -2.788, -14.014], [-7.384, -6.323, -13.799], [-6.254, -9.777, -13.798], [-6.362, -3.926, -12.928], [-5.159, -7.518, -12.785], [-0.828, -0.739, -12.66], [-1.995, -4.699, -12.618], [-3.182, -1.271, -12.636], [-7.29, -8.176, -12.42], [-2.938, -8.812, -11.974], [-4.143, -5.105, -11.94], [-2.234, -2.845, -11.346], [-8.326, -6.532, -11.18], [-5.076, -2.242, -11.198], [-7.054, -10.172, -11.15], [-4.078, -7.092, -10.769], [-6.026, -0.243, -10.755], [-4.998, -4.215, -10.09], [-7.074, -2.569, -9.439], [-6.314, -4.726, -9.377], [-3.285, -10.2, -9.332], [-5.936, -7.564, -9.35], [-8.808, -8.197, -9.224], [-3.239, -2.197, -9.238], [-7.028, -9.162, -9.16], [-3.916, -4.195, -8.948], [-6.558, -10.223, -7.561], [-3.082, -7.284, -7.559], [-6.558, -2.115, -7.546], [-3.299, -5.332, -7.466], [-6.335, -7.109, -7.431], [-6.464, -5.154, -7.408], [-6.497, -0.152, -7.378], [-3.323, -1.757, -7.382], [-1.684, -4.586, -6.597], [-4.873, -9.812, -6.588], [-8.185, -9.785, -6.503], [-4.895, -2.635, -6.563], [-4.714, -7.842, -6.56], [-1.727, -2.594, -6.545], [-7.958, -7.808, -6.51], [-4.853, -4.598, -6.445], [-1.623, -5.192, -4.687], [-8.086, -7.173, -4.665], [-4.86, -5.25, -4.619], [-4.842, -7.228, -4.686], [-8.095, -10.46, -4.659], [-4.868, -1.983, -4.685], [-4.865, -10.431, -4.69], [-1.622, -1.97, -4.684], [-3.239, -7.831, -3.74], [-3.239, -9.811, -3.74], [-6.478, -7.831, -3.74], [-6.478, -9.811, -3.74], [-6.478, -2.605, -3.74], [-6.478, -4.585, -3.74], [-3.239, -2.605, -3.74], [-3.239, -4.585, -3.74], [-6.478, -5.218, -1.87], [-6.478, -7.198, -1.87], [-3.239, -5.218, -1.87], [-3.239, -7.198, -1.87], [-6.478, -10.444, -1.87], [-3.239, -1.973, -1.87], [-3.239, -10.444, -1.87], [-6.478, -1.973, -1.87], [-8.097, -7.831, -0.935], [-8.097, -9.811, -0.935], [-4.858, -7.831, -0.935], [-4.858, -9.811, -0.935], [-4.858, -2.605, -0.935], [-4.858, -4.585, -0.935], [-1.619, -2.605, -0.935], [-1.619, -4.585, -0.935], [-4.858, -5.218, 0.935], [-4.858, -7.198, 0.935], [-1.619, -5.218, 0.935], [-8.097, -7.198, 0.935], [-4.858, -10.444, 0.935], [-1.619, -1.973, 0.935], [-8.097, -10.444, 0.935], [-4.858, -1.973, 0.935], [-6.478, -7.831, 1.87], [-6.478, -9.811, 1.87], [-3.239, -7.831, 1.87], [-3.239, -9.811, 1.87], [-3.239, -2.605, 1.87], [-3.239, -4.585, 1.87], [-6.478, -2.605, 1.87], [-6.478, -4.585, 1.87], [-3.239, -5.218, 3.74], [-3.239, -7.198, 3.74], [-6.478, -5.218, 3.74], [-6.478, -7.198, 3.74], [-3.239, -10.444, 3.74], [-6.478, -1.973, 3.74], [-6.478, -10.444, 3.74], [-3.239, -1.973, 3.74], [-4.864, -7.815, 4.716], [-4.864, -9.794, 4.641], [-8.091, -7.824, 4.709], [-8.096, -9.804, 4.652], [-1.623, -2.62, 4.634], [-1.615, -4.597, 4.671], [-4.855, -2.616, 4.651], [-4.859, -4.596, 4.666], [-4.849, -5.285, 6.513], [-8.072, -5.266, 6.524], [-1.687, 0.028, 6.491], [-4.868, 0.003, 6.508], [-1.647, -1.959, 6.478], [-4.864, -1.98, 6.512], [-8.078, -7.233, 6.607], [-4.898, -7.251, 6.626], [-6.51, -2.691, 7.326], [-3.234, -4.601, 7.4], [-3.268, -9.795, 7.358], [-3.236, -2.626, 7.415], [-6.445, -4.659, 7.471], [-6.524, -9.801, 7.479], [-3.235, -7.829, 7.565], [-6.507, -7.819, 7.706], [-0.271, -0.054, 9.114], [-3.129, -5.278, 9.223], [-6.612, -2.019, 9.143], [-6.477, -5.31, 9.344], [-3.23, -0.004, 9.319], [-3.218, -1.99, 9.28], [-3.239, -7.214, 9.426], [-6.53, -7.251, 9.652], [-4.95, -2.304, 10.046], [-4.747, -4.411, 10.149], [-8.26, -10.191, 10.209], [-1.588, -4.67, 10.18], [-4.925, -9.811, 10.196], [-1.644, -2.766, 10.269], [-4.795, -7.854, 10.617], [-8.283, -7.21, 10.882], [-5.488, -0.088, 11.698], [-4.599, -4.247, 11.771], [-1.153, -0.837, 11.92], [-5.319, -2.265, 12.59], [-4.236, -6.186, 12.659], [-3.247, -8.835, 12.75], [-0.959, -2.716, 13.207], [-5.193, -9.728, 13.387], [-6.272, -6.222, 13.373], [-3.097, -3.584, 13.401], [-7.416, -10.305, 13.5], [-8.368, -6.839, 13.62], [-7.28, -4.555, 14.523], [-2.062, -1.235, 14.551], [-6.182, -8.14, 14.632], [-2.881, -5.24, 15.038], [-4.185, -1.836, 14.716], [-8.361, -8.742, 14.948], [-6.248, -2.306, 15.402], [-4.0, -9.449, 15.458], [-5.039, -5.834, 15.389], [-2.816, -7.143, 16.312], [-3.899, -3.526, 16.25], [-4.886, -0.159, 16.287], [-4.949, -7.735, 16.756], [-6.035, -4.194, 16.7], [-0.508, -0.719, 16.95], [-1.716, -4.859, 17.184], [-2.689, -1.337, 17.218], [-7.081, -8.329, 17.268], [-4.784, -9.537, 18.173], [-5.845, -6.031, 18.042], [-6.974, -2.644, 18.119], [-6.934, -10.217, 18.54], [-7.985, -6.666, 18.578], [-2.647, -3.203, 18.498], [-3.621, -7.297, 19.008], [-4.777, -3.746, 19.022], [-5.81, -0.402, 19.072], [-3.45, -1.573, 19.933], [-7.841, -8.584, 19.946], [-2.534, -4.982, 19.954], [-5.53, -2.207, 20.577], [-3.49, -9.095, 20.437], [-4.66, -5.645, 20.223]]}}], "notes_on_the_results": {"notes": ["at electron barriers under 0.37 eV the Fermi level is inside r²SCAN's own conduction band, whose electrons may hold the barrier up", "the search could add or remove atoms at the chemical potentials given, as if from a reservoir, and the interface energy includes what that gained; had the two crystals been their only source, with pure elements left over, the same cells would give 1.92 J/m², or less if those elements reacted in turn"]}, "run_times": ["structure search with the learned potential PET-MAD (183 atoms): 1,536 s on 16 vCPUs (AMD EPYC).", "r²SCAN relaxation in our DFT code (183 atoms): 383 s on 16 vCPUs (Intel Xeon).", "r²SCAN single point in our DFT code (183 atoms): 1,523 s on 16 vCPUs (Intel Xeon)."]}